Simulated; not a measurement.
{"material": "amorphous SiO₂/largely crystalline HfO₂ with an oxide layer of 75% Li and 25% Ca", "family": "dipole layers between amorphous silica and largely crystalline hafnia", "design": {"dopant": "Li", "codopant": "Ca", "share": 25}, "added_cations_1e14_per_cm2": {"Ca": 1.81, "Li": 5.44}, "method": "Learned potentials made this structure. NEP89 quenched the two films, and PET-MAD relaxed them, and then, with every mass set to 25 u, melted the middle of the stack at 5000 K, held it at 3200 K for 4.5 ps, cooled it to 1400 K in 9 ps and then to 100 K, and relaxed it. r²SCAN at 500 eV (PAW, Γ point, dipole correction) then relaxed it for up to 12 steps, towards 0.12 eV/Å. Atoms tagged 0 stayed where the potentials put them, and those tagged 2 moved as one body. The undoped stacks' and crystalline oxides' values were calculated beforehand in the DFT code, with the same PAW files. A threshold shift is the vacuum step of a blank, which is the same stack with a layer of HfO₂, less this stack's.", "check_against_measurements": "This method missed its check: for six elements, differences between mean shifts were 0.32 V off, where 0.25 was allowed and predicting no change gives 0.44. That supports a large change's direction, and not its size. The other quantities are unchecked. No measured shift was compared for Ca. No measured shift was compared for Li.", "limits": "There is no silicon channel, gate metal or fixed charge, and the layer was put at the interface by hand. The potentials have no explicit long-range electrostatics. PET-MAD's energies favour large dipoles more than r²SCAN's do, so it probably exaggerates differences between layers. The slab's free faces can set its gap. The melt's height is fixed by an assumed volume for each oxide, which the added thickness mostly repeats.", "note": "This is one small glass. Its step scatters from glass to glass by 0.6 to 1.2 V, depending on the layer, so only the mean of many is a prediction. A state's shares are as the DFT code divides it among the atoms, and another division would give other shares.", "zero_of_the_shifts": "The blank only adds HfO₂ to HfO₂, which should shift nothing, yet its vacuum step lies 0.26 ± 0.05 V from that of the stack with no layer, for an unknown cause. So the zero of these shifts is unsure by about that much, and those from the blank were mostly more negative than the measured ones.", "threshold_shift_of_all_cells_V": {"mean": -0.872, "standard_error": 0.086, "cells": 127, "mean_from_the_stack_with_no_layer": -0.613}, "r2SCAN": {"vacuum_step_hafnia_less_silica_eV": -0.763, "slab_gap_eV": 4.356, "highest_filled_state_shares": {"Si": 0.02, "O": 0.92, "Hf": 0.04, "Ca": 0.0, "Li": 0.02}, "lowest_empty_state_shares": {"Si": 0.0, "O": 0.4, "Hf": 0.6, "Ca": 0.0, "Li": 0.0}, "threshold_shift_V": -0.78, "largest_force_left_eV_per_angstrom": 0.052, "dopants": {"Ca": {"effective_coordination_number": 4.57, "oxygen_bond_angstrom": 2.326, "share_of_its_oxygens_on_Si": 0.64, "share_of_its_oxygens_on_Hf": 0.36}, "Li": {"effective_coordination_number": 3.37, "oxygen_bond_angstrom": 1.991, "share_of_its_oxygens_on_Si": 0.53, "share_of_its_oxygens_on_Hf": 0.58}}, "Si_O_Si_bridges": 44, "oxygens_on_one_Si": 8, "O_O_bonds": 0}, "structure_from_the_learned_potentials": {"cell_angstrom": [10.5, 10.5, 27.0], "elements": "Si O Si Si Si O O O O Si O O Si O O O O O Si O O Si O O Si Si O Si O Si O O O O Si O O Si O Si O O O Si Si O Si Si Si O Si O O O Si O O O O O O O O Si O O O O O Si O O Hf O Hf O O O O O O Hf O O O Hf Hf O Hf O O Hf Hf Hf O O Hf O Hf O O Hf Hf Hf O Hf O O O Hf O O Hf Hf Hf O O O O O O Hf O O Hf O O O O O O O O O O Hf O O Hf Hf O O O O Ca Li O Li Li O Li Li O Ca Li O O", "tags": "0000100111000100000111001101100111011011100001101100001110011011110010002212121222122121222221112111211221222211221221211221112222211111121111111111111111111", "positions_angstrom": [[8.664, 9.329, 6.095], [10.185, 8.838, 6.034], [7.684, 6.596, 5.948], [7.259, 2.282, 8.374], [8.737, 9.149, 10.879], [2.057, 10.131, 6.016], [5.978, 1.662, 7.58], [2.509, 5.309, 11.048], [4.057, 6.954, 12.29], [2.838, 2.39, 8.947], [9.453, 3.037, 5.101], [3.985, 9.291, 7.491], [4.941, 5.082, 6.121], [7.821, 1.354, 9.547], [10.035, 4.465, 7.35], [1.264, 8.725, 8.079], [8.048, 9.364, 7.615], [1.68, 3.224, 8.147], [7.469, 8.053, 8.414], [5.908, 1.028, 11.34], [3.619, 7.357, 9.557], [2.78, 0.15, 13.594], [6.226, 5.941, 5.605], [8.746, 0.332, 5.484], [5.266, 4.397, 9.063], [3.794, 6.296, 10.82], [8.416, 2.32, 7.258], [7.455, 1.396, 11.164], [4.196, 3.212, 9.097], [5.539, 1.998, 6.034], [4.389, 0.881, 5.764], [10.482, 5.788, 12.095], [9.862, 9.546, 9.746], [7.984, 2.679, 11.886], [3.386, 0.126, 6.805], [2.507, 2.003, 10.484], [0.391, 4.676, 9.807], [2.026, 5.938, 5.968], [1.853, 10.034, 10.258], [5.162, 10.06, 11.55], [6.758, 3.718, 8.972], [6.88, 1.986, 5.111], [7.811, 8.13, 5.346], [4.512, 8.522, 8.792], [0.859, 4.606, 8.264], [10.489, 1.445, 10.766], [1.444, 0.908, 11.057], [1.22, 8.806, 6.458], [0.999, 4.714, 11.325], [5.074, 5.351, 10.365], [9.922, 4.499, 5.721], [8.8, 5.603, 5.326], [1.813, 5.718, 7.569], [5.887, 7.891, 8.273], [0.23, 7.379, 11.976], [0.957, 3.56, 12.44], [8.283, 0.009, 11.645], [4.932, 5.23, 7.724], [3.539, 5.602, 5.502], [0.836, 7.589, 10.47], [1.213, 7.83, 13.11], [0.9, 5.006, 5.205], [4.819, 9.567, 10.019], [0.891, 8.942, 9.609], [7.733, 8.233, 9.995], [9.287, 8.154, 12.035], [4.967, 3.49, 5.81], [1.839, 7.519, 5.715], [2.896, 9.296, 14.473], [8.409, 1.913, 5.687], [7.998, 6.759, 7.562], [3.024, 1.074, 8.049], [6.415, 5.322, 20.373], [7.527, 3.572, 20.083], [4.817, 10.484, 17.823], [10.248, 0.07, 19.885], [0.836, 3.636, 16.083], [7.858, 1.823, 21.897], [1.013, 8.852, 18.307], [5.049, 1.82, 21.849], [10.247, 3.565, 19.881], [3.751, 0.069, 21.472], [2.236, 5.373, 14.27], [2.279, 0.069, 20.08], [7.528, 0.074, 20.083], [2.94, 7.259, 13.962], [1.163, 1.819, 20.362], [6.208, 5.209, 18.173], [1.165, 8.819, 20.365], [2.607, 8.82, 21.895], [2.606, 1.822, 21.888], [9.003, 3.57, 21.47], [1.165, 5.318, 20.363], [10.166, 3.765, 17.732], [1.22, 7.068, 16.178], [9.158, 5.637, 17.274], [6.416, 8.824, 20.371], [7.871, 1.688, 14.387], [0.007, 7.116, 17.722], [1.042, 5.286, 18.21], [4.999, 0.072, 19.889], [4.889, 7.122, 17.608], [2.39, 5.35, 16.363], [9.002, 0.072, 21.472], [7.86, 5.321, 21.899], [2.072, 1.925, 16.372], [10.301, 1.82, 21.841], [5.049, 5.321, 21.848], [2.277, 7.069, 20.081], [6.413, 1.823, 20.372], [8.485, 0.423, 17.033], [6.046, 3.546, 16.109], [3.752, 7.069, 21.473], [3.749, 3.569, 21.472], [10.291, 10.416, 17.725], [10.246, 7.068, 19.881], [5.049, 8.819, 21.845], [3.768, 8.83, 17.506], [2.606, 5.319, 21.894], [3.847, 0.032, 12.379], [6.075, 1.859, 18.219], [9.005, 7.07, 21.473], [7.859, 8.826, 21.899], [0.642, 1.898, 18.146], [4.821, 3.587, 17.74], [3.723, 5.452, 17.928], [4.998, 7.07, 19.888], [10.301, 5.318, 21.838], [4.998, 3.57, 19.89], [2.278, 3.571, 20.076], [10.301, 8.815, 21.841], [7.864, 8.895, 14.633], [1.028, 0.182, 16.225], [6.218, 8.845, 18.269], [3.38, 3.563, 16.276], [7.458, 9.033, 16.481], [7.676, 5.237, 14.404], [7.527, 7.073, 20.088], [7.224, 1.795, 16.202], [7.405, 5.143, 16.335], [3.495, 1.501, 17.703], [2.834, 1.505, 14.51], [6.555, 7.1, 16.332], [3.895, 6.756, 15.726], [7.0, 7.284, 13.49], [2.167, 8.962, 16.411], [1.42, 0.521, 12.67], [7.384, 3.487, 13.521], [0.406, 4.987, 13.878], [6.08, 9.09, 12.414], [7.244, 10.299, 13.619], [9.665, 0.974, 9.256], [5.989, 0.063, 16.17], [9.836, 1.868, 12.929], [2.531, 3.497, 13.633], [9.187, 8.568, 17.376], [8.475, 3.262, 16.89]]}, "structure_after_r2SCAN": {"cell_angstrom": [10.5, 10.5, 27.0], "elements": "Si O Si Si Si O O O O Si O O Si O O O O O Si O O Si O O Si Si O Si O Si O O O O Si O O Si O Si O O O Si Si O Si Si Si O Si O O O Si O O O O O O O O Si O O O O O Si O O Hf O Hf O O O O O O Hf O O O Hf Hf O Hf O O Hf Hf Hf O O Hf O Hf O O Hf Hf Hf O Hf O O O Hf O O Hf Hf Hf O O O O O O Hf O O Hf O O O O O O O O O O Hf O O Hf Hf O O O O Ca Li O Li Li O Li Li O Ca Li O O", "tags": "0000100111000100000111001101100111011011100001101100001110011011110010002212121222122121222221112111211221222211221221211221112222211111121111111111111111111", "positions_angstrom": [[8.664, 9.329, 6.095], [10.185, 8.838, 6.034], [7.684, 6.596, 5.948], [7.259, 2.282, 8.374], [8.775, 9.155, 10.861], [2.057, 10.131, 6.016], [5.978, 1.662, 7.58], [2.583, 5.305, 10.972], [4.091, 7.078, 12.163], [2.857, 2.403, 8.932], [9.453, 3.037, 5.101], [3.985, 9.291, 7.491], [4.941, 5.082, 6.121], [7.859, 1.317, 9.491], [10.035, 4.465, 7.35], [1.264, 8.725, 8.079], [8.048, 9.364, 7.615], [1.68, 3.224, 8.147], [7.469, 8.053, 8.414], [5.995, 1.072, 11.296], [3.603, 7.361, 9.493], [2.918, 0.278, 13.482], [6.226, 5.941, 5.605], [8.746, 0.332, 5.484], [5.287, 4.404, 9.056], [3.832, 6.328, 10.761], [8.416, 2.32, 7.258], [7.545, 1.422, 11.111], [4.216, 3.221, 9.072], [5.539, 1.998, 6.034], [4.389, 0.881, 5.764], [10.626, 5.82, 12.143], [9.896, 9.545, 9.727], [8.097, 2.745, 11.728], [3.386, 0.126, 6.805], [2.57, 2.006, 10.466], [0.405, 4.715, 9.808], [2.026, 5.938, 5.968], [1.9, 10.012, 10.257], [5.238, 10.105, 11.486], [6.774, 3.718, 8.966], [6.88, 1.986, 5.111], [7.811, 8.13, 5.346], [4.512, 8.522, 8.792], [0.859, 4.606, 8.264], [10.564, 1.438, 10.69], [1.512, 0.907, 11.021], [1.22, 8.806, 6.458], [1.075, 4.751, 11.302], [5.121, 5.382, 10.337], [9.922, 4.499, 5.721], [8.8, 5.603, 5.326], [1.813, 5.718, 7.569], [5.887, 7.891, 8.273], [0.306, 7.414, 11.972], [1.087, 3.575, 12.391], [8.351, 0.033, 11.61], [4.932, 5.23, 7.724], [3.539, 5.602, 5.502], [0.876, 7.576, 10.447], [1.298, 7.968, 13.052], [0.9, 5.006, 5.205], [4.885, 9.578, 9.978], [0.918, 8.939, 9.609], [7.751, 8.248, 9.988], [9.334, 8.135, 11.99], [4.967, 3.49, 5.81], [1.839, 7.519, 5.715], [3.107, 9.454, 14.38], [8.409, 1.913, 5.687], [7.998, 6.759, 7.562], [3.024, 1.074, 8.049], [6.833, 5.512, 20.114], [7.945, 3.762, 19.823], [5.193, 10.64, 17.58], [10.666, 0.26, 19.626], [1.185, 3.803, 15.839], [8.276, 2.013, 21.637], [1.422, 9.047, 18.039], [5.467, 2.01, 21.589], [10.665, 3.755, 19.622], [4.169, 0.26, 21.212], [2.517, 5.478, 14.097], [2.697, 0.259, 19.82], [7.947, 0.265, 19.824], [3.061, 7.426, 13.869], [1.582, 2.01, 20.103], [6.62, 5.401, 17.928], [1.583, 9.01, 20.105], [3.025, 9.011, 21.635], [3.024, 2.012, 21.628], [9.421, 3.76, 21.21], [1.583, 5.508, 20.104], [10.547, 3.959, 17.49], [1.653, 7.266, 15.912], [9.59, 5.822, 16.989], [6.834, 9.014, 20.112], [8.114, 1.837, 14.198], [0.428, 7.313, 17.453], [1.455, 5.474, 17.948], [5.417, 0.263, 19.629], [5.288, 7.284, 17.346], [2.785, 5.49, 16.165], [9.42, 0.262, 21.212], [8.278, 5.511, 21.64], [2.429, 2.11, 16.16], [10.719, 2.011, 21.582], [5.468, 5.511, 21.588], [2.696, 7.26, 19.822], [6.831, 2.013, 20.113], [8.858, 0.599, 16.809], [6.412, 3.729, 15.889], [4.17, 7.259, 21.214], [4.167, 3.76, 21.212], [10.666, 10.6, 17.481], [10.664, 7.259, 19.622], [5.467, 9.01, 21.585], [4.161, 8.985, 17.29], [3.024, 5.51, 21.634], [3.882, 0.096, 12.203], [6.467, 2.037, 17.977], [9.423, 7.26, 21.213], [8.277, 9.016, 21.639], [1.048, 2.089, 17.904], [5.207, 3.76, 17.505], [4.136, 5.612, 17.715], [5.416, 7.26, 19.629], [10.719, 5.508, 21.578], [5.416, 3.76, 19.63], [2.696, 3.762, 19.817], [10.719, 9.005, 21.581], [8.19, 9.089, 14.405], [1.355, 0.39, 15.964], [6.62, 9.017, 18.012], [3.756, 3.723, 16.056], [7.855, 9.225, 16.251], [7.994, 5.365, 14.194], [7.945, 7.264, 19.829], [7.571, 1.972, 16.03], [7.804, 5.304, 16.119], [3.885, 1.658, 17.452], [3.128, 1.682, 14.289], [6.947, 7.269, 16.061], [4.264, 6.895, 15.497], [7.177, 7.413, 13.468], [2.521, 9.17, 16.262], [1.496, 0.589, 12.648], [7.587, 3.63, 13.338], [0.684, 4.951, 13.906], [6.141, 9.163, 12.394], [7.314, 10.438, 13.521], [9.71, 0.976, 9.198], [6.357, 0.233, 15.931], [9.956, 1.934, 12.831], [2.81, 3.597, 13.389], [9.613, 8.746, 17.081], [8.856, 3.442, 16.67]]}, "run_times": ["melt and quench of 2 cells with the learned potential PET-MAD, 64 runs (157 atoms): 1,968 to 5,883 s each on 4 vCPUs (AMD EPYC, Intel Xeon).", "r²SCAN relaxation, 127 runs (157 atoms): 94 to 970 s each on 16 vCPUs (AMD EPYC, Intel Xeon).", "HSE06 single point, 4 runs (157 atoms): 369 to 795 s each on 16 vCPUs (AMD EPYC, Intel Xeon)."]}